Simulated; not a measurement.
{"material": "amorphous SiO₂/largely crystalline HfO₂ with an oxide layer of Pm", "family": "dipole layers between amorphous silica and largely crystalline hafnia", "design": {"dopant": "Pm", "codopant": null, "share": 50}, "added_cations_1e14_per_cm2": {"Pm": 7.26}, "method": "Learned potentials made this structure. NEP89 quenched the two films, and PET-MAD relaxed them, and then, with every mass set to 25 u, melted the middle of the stack at 5000 K, held it at 3200 K for 4.5 ps, cooled it to 1400 K in 9 ps and then to 100 K, and relaxed it. r²SCAN in our DFT code at 500 eV (PAW, Γ point, dipole correction) then relaxed it for up to 12 steps, towards 0.12 eV/Å. Atoms tagged 0 stayed where the potentials put them, and those tagged 2 moved as one body. The undoped stacks' and crystalline oxides' values were calculated beforehand in our DFT code, with the same PAW files. A threshold shift is the vacuum step of a blank, which is the same stack with a layer of HfO₂, less this stack's. The learned potential is poor for open 4f shells, so it melted La in place of Pm, and only the DFT relaxation tells the two apart. There Pm is trivalent, with its 4f electrons held in the core, so their levels are left out of the gap.", "check_against_measurements": "This method missed its check: for six elements, differences between mean shifts were 0.32 V off, where 0.25 was allowed and predicting no change gives 0.44. That supports a large change's direction, and not its size. The other quantities are unchecked. No measured shift was compared for Pm.", "limits": "There is no silicon channel, gate metal or fixed charge, and the layer was put at the interface by hand. The potentials have no explicit long-range electrostatics. PET-MAD's energies favour large dipoles more than r²SCAN's do, so it probably exaggerates differences between layers. The slab's free faces can set its gap. The melt's height is fixed by an assumed volume for each oxide, which the added thickness mostly repeats.", "note": "This is one small glass. Its step scatters from glass to glass by 0.6 to 1.2 V, depending on the layer, so only the mean of many is a prediction. A state's shares are as our DFT code divides it among the atoms, and another division would give other shares.", "caution": "Some of these results are doubtful; see the notes after them.", "zero_of_the_shifts": "The blank only adds HfO₂ to HfO₂, which should shift nothing, yet its vacuum step lies 0.26 ± 0.05 V from that of the stack with no layer, for an unknown cause. So the zero of these shifts is unsure by about that much, and those from the blank were mostly more negative than the measured ones.", "threshold_shift_of_all_cells_V": {"mean": -0.532, "standard_error": 0.08, "cells": 127, "mean_from_the_stack_with_no_layer": -0.267}, "r2SCAN": {"vacuum_step_hafnia_less_silica_eV": -1.646, "slab_gap_eV": 4.091, "highest_filled_state_shares": {"O": 0.95, "Si": 0.03, "Hf": 0.0, "Pm": 0.02}, "lowest_empty_state_shares": {"O": 0.39, "Si": 0.0, "Hf": 0.6, "Pm": 0.0}, "threshold_shift_V": -0.014, "largest_force_left_eV_per_angstrom": 0.077, "dopants": {"Pm": {"effective_coordination_number": 5.53, "oxygen_bond_angstrom": 2.381, "share_of_its_oxygens_on_Si": 0.51, "share_of_its_oxygens_on_Hf": 0.57}}, "Si_O_Si_bridges": 39, "oxygens_on_one_Si": 19, "O_O_bonds": 0}, "structure_from_the_learned_potentials": {"cell_angstrom": [10.5, 10.5, 29.0], "elements": "O O O O O O Si O O O O Si O Si O O O O O O Si Si O O O Si O O Si Si O O Si O O O Si Si O O O Si O Si O Si O O O O O Si Si Si O O Si Si O Si O Si O Si O O O Si O O O Si O Hf Hf O O Hf O Hf Hf O O Hf O O Hf O O O O O Hf Hf Hf O O O O O O Hf O Hf O O O Hf O Hf O Hf Hf Hf O O Hf O O O O O O Hf O O O O O O O O Hf O O O Hf Hf O O Hf Hf O O Pm Pm Pm O O O O Pm O Pm Pm O O O Pm Pm O O O O", "tags": "01110010100100101010101110010100001011001011010001100111001001001101110112221122112222222111111122212222122211122111112121111222112112212122211111111111111111111111", "positions_angstrom": [[5.513, 0.102, 5.356], [9.758, 0.553, 9.617], [8.283, 6.481, 12.03], [8.554, 2.302, 15.536], [1.048, 9.253, 6.12], [4.401, 6.578, 8.245], [4.331, 3.384, 9.469], [0.268, 1.223, 5.315], [1.548, 8.314, 13.534], [9.171, 1.807, 7.301], [7.974, 6.078, 5.187], [6.737, 1.29, 11.146], [6.774, 4.021, 6.166], [9.333, 6.546, 7.929], [8.192, 0.77, 11.685], [2.059, 8.61, 8.434], [5.769, 0.692, 12.388], [5.366, 3.629, 8.247], [9.358, 6.524, 9.536], [2.837, 3.448, 8.807], [5.337, 7.564, 9.174], [8.251, 4.642, 5.966], [4.459, 2.098, 10.395], [3.72, 3.496, 14.086], [5.67, 0.344, 15.06], [6.03, 10.327, 8.37], [4.247, 4.987, 6.202], [6.424, 0.316, 9.849], [10.263, 1.562, 8.454], [2.674, 8.139, 9.834], [8.074, 7.434, 7.374], [4.642, 2.486, 5.948], [9.298, 1.867, 5.681], [9.106, 3.44, 5.244], [10.428, 10.046, 12.095], [2.879, 0.58, 5.855], [5.898, 10.062, 13.638], [3.003, 5.541, 11.155], [4.71, 0.629, 7.83], [7.489, 8.835, 5.26], [8.663, 8.86, 10.58], [4.408, 0.924, 6.24], [2.358, 6.599, 10.107], [0.877, 8.736, 12.147], [7.22, 0.104, 7.317], [5.703, 8.803, 18.66], [5.75, 8.758, 8.133], [9.016, 5.047, 7.355], [2.831, 7.26, 6.299], [1.705, 1.977, 11.023], [2.001, 9.073, 11.005], [1.318, 0.357, 6.236], [1.547, 7.996, 7.026], [1.641, 3.171, 9.946], [3.436, 6.226, 12.535], [1.77, 4.418, 11.109], [7.268, 7.373, 5.941], [4.265, 6.544, 6.623], [6.367, 6.774, 10.065], [5.257, 3.793, 6.634], [1.049, 0.831, 7.773], [8.314, 3.615, 14.603], [5.643, 7.14, 5.98], [7.098, 10.354, 5.705], [9.435, 3.908, 13.467], [4.236, 8.433, 10.092], [0.276, 7.023, 7.309], [9.255, 10.332, 10.969], [6.962, 9.919, 18.304], [0.26, 2.985, 9.111], [8.124, 0.929, 5.043], [9.06, 7.324, 10.907], [2.212, 4.713, 20.274], [0.393, 1.888, 23.526], [0.394, 7.143, 23.524], [5.646, 3.041, 23.948], [0.017, 7.433, 11.716], [5.526, 3.286, 18.496], [9.147, 8.292, 23.949], [9.144, 9.728, 22.42], [3.861, 0.609, 19.82], [9.155, 10.386, 20.199], [2.138, 8.29, 23.95], [7.393, 7.144, 23.529], [7.393, 0.639, 21.94], [3.893, 0.638, 21.938], [2.144, 4.477, 22.428], [5.644, 8.292, 23.957], [9.144, 5.85, 23.898], [6.057, 8.043, 17.184], [3.808, 4.637, 18.27], [3.8, 1.94, 18.175], [7.348, 6.627, 16.649], [3.384, 7.736, 14.232], [7.253, 0.705, 19.825], [0.254, 2.147, 18.604], [7.397, 3.365, 22.133], [3.894, 5.89, 21.942], [0.397, 5.881, 21.945], [0.728, 4.761, 18.02], [0.395, 3.356, 22.135], [3.893, 7.141, 23.529], [5.641, 0.601, 23.894], [2.142, 9.726, 22.419], [4.201, 9.529, 18.35], [0.393, 8.605, 22.126], [2.146, 5.848, 23.899], [5.645, 4.481, 22.423], [6.233, 6.209, 15.067], [2.372, 8.64, 17.605], [5.661, 9.809, 20.293], [5.643, 9.729, 22.425], [9.147, 4.479, 22.426], [3.89, 5.941, 19.826], [2.106, 3.24, 16.501], [9.012, 4.796, 20.213], [5.135, 4.516, 15.011], [5.504, 1.872, 20.033], [2.142, 3.038, 23.956], [7.423, 2.211, 18.5], [3.894, 3.364, 22.138], [6.898, 4.916, 18.011], [8.508, 6.923, 18.573], [1.945, 5.301, 16.318], [2.415, 1.163, 13.702], [9.142, 0.598, 23.893], [3.894, 8.612, 22.14], [0.393, 0.632, 21.941], [5.622, 4.66, 20.245], [5.626, 7.32, 19.543], [7.392, 5.891, 21.945], [6.891, 2.866, 10.944], [0.583, 0.5, 19.726], [9.144, 3.04, 23.953], [5.642, 5.85, 23.897], [6.808, 3.836, 13.935], [7.394, 1.895, 23.522], [2.088, 3.242, 18.67], [7.393, 8.612, 22.138], [2.142, 0.596, 23.891], [3.892, 1.891, 23.524], [7.345, 5.878, 19.787], [2.206, 9.845, 20.341], [0.969, 9.929, 18.024], [3.655, 1.505, 15.693], [6.585, 4.958, 11.623], [0.298, 6.446, 19.495], [7.323, 9.385, 13.832], [4.318, 4.719, 10.53], [8.573, 4.929, 15.685], [1.019, 5.27, 14.625], [9.644, 6.494, 14.121], [3.628, 6.059, 15.442], [7.753, 10.06, 15.974], [3.383, 0.573, 11.732], [4.612, 9.071, 13.329], [2.63, 7.285, 19.167], [8.654, 7.845, 15.77], [9.13, 3.493, 17.644], [1.366, 3.179, 13.376], [2.21, 1.833, 20.121], [5.376, 3.202, 16.435], [3.114, 8.94, 15.762], [1.263, 7.106, 16.933]]}, "structure_after_r2SCAN": {"cell_angstrom": [10.5, 10.5, 29.0], "elements": "O O O O O O Si O O O O Si O Si O O O O O O Si Si O O O Si O O Si Si O O Si O O O Si Si O O O Si O Si O Si O O O O O Si Si Si O O Si Si O Si O Si O Si O O O Si O O O Si O Hf Hf O O Hf O Hf Hf O O Hf O O Hf O O O O O Hf Hf Hf O O O O O O Hf O Hf O O O Hf O Hf O Hf Hf Hf O O Hf O O O O O O Hf O O O O O O O O Hf O O O Hf Hf O O Hf Hf O O Pm Pm Pm O O O O Pm O Pm Pm O O O Pm Pm O O O O", "tags": "01110010100100101010101110010100001011001011010001100111001001001101110112221122112222222111111122212222122211122111112121111222112112212122211111111111111111111111", "positions_angstrom": [[5.513, 0.102, 5.356], [9.742, 0.545, 9.603], [8.274, 6.448, 12.012], [8.362, 2.154, 15.178], [1.048, 9.253, 6.12], [4.401, 6.578, 8.245], [4.343, 3.358, 9.458], [0.268, 1.223, 5.315], [1.575, 8.177, 13.38], [9.171, 1.807, 7.301], [7.974, 6.078, 5.187], [6.652, 1.416, 11.052], [6.774, 4.021, 6.166], [9.333, 6.546, 7.929], [8.13, 0.911, 11.607], [2.059, 8.61, 8.434], [5.653, 0.774, 12.262], [5.366, 3.629, 8.247], [9.331, 6.569, 9.53], [2.837, 3.448, 8.807], [5.315, 7.582, 9.173], [8.251, 4.642, 5.966], [4.458, 2.03, 10.305], [3.54, 3.312, 13.545], [5.58, 0.227, 14.874], [6.03, 10.327, 8.37], [4.247, 4.987, 6.202], [6.426, 0.329, 9.827], [10.263, 1.562, 8.454], [2.637, 8.113, 9.834], [8.074, 7.434, 7.374], [4.642, 2.486, 5.948], [9.298, 1.867, 5.681], [9.106, 3.44, 5.244], [10.344, 10.069, 12.09], [2.879, 0.58, 5.855], [5.827, 10.061, 13.4], [2.982, 5.468, 11.11], [4.71, 0.629, 7.83], [7.489, 8.835, 5.26], [8.553, 8.9, 10.588], [4.408, 0.924, 6.24], [2.327, 6.571, 10.108], [0.827, 8.773, 12.11], [7.22, 0.104, 7.317], [5.276, 8.485, 18.032], [5.75, 8.758, 8.133], [9.016, 5.047, 7.355], [2.831, 7.26, 6.299], [1.688, 1.899, 10.906], [1.93, 9.101, 10.938], [1.318, 0.357, 6.236], [1.547, 7.996, 7.026], [1.632, 3.145, 9.893], [3.504, 6.166, 12.446], [1.752, 4.356, 11.078], [7.268, 7.373, 5.941], [4.265, 6.544, 6.623], [6.353, 6.812, 10.07], [5.257, 3.793, 6.634], [1.049, 0.831, 7.773], [8.181, 3.458, 14.198], [5.643, 7.14, 5.98], [7.098, 10.354, 5.705], [9.361, 3.701, 13.135], [4.196, 8.441, 10.084], [0.276, 7.023, 7.309], [9.161, 10.377, 10.96], [6.536, 9.604, 17.633], [0.239, 3.001, 9.079], [8.124, 0.929, 5.043], [8.973, 7.363, 10.89], [1.778, 4.38, 19.636], [-0.042, 1.549, 22.861], [-0.041, 6.804, 22.86], [5.211, 2.702, 23.283], [-0.071, 7.488, 11.689], [5.168, 2.996, 17.923], [8.712, 7.953, 23.284], [8.709, 9.389, 21.756], [3.446, 0.298, 19.185], [8.72, 10.063, 19.547], [1.703, 7.951, 23.286], [6.958, 6.805, 22.865], [6.958, 0.3, 21.275], [3.458, 0.299, 21.273], [1.709, 4.138, 21.763], [5.209, 7.953, 23.292], [8.709, 5.511, 23.233], [5.582, 7.634, 16.617], [3.35, 4.362, 17.626], [3.41, 1.653, 17.59], [7.052, 6.482, 15.947], [3.462, 7.627, 14.024], [6.84, 0.382, 19.172], [-0.214, 1.902, 18.0], [6.962, 3.026, 21.468], [3.458, 5.551, 21.278], [-0.038, 5.542, 21.28], [0.337, 4.514, 17.394], [-0.04, 3.016, 21.471], [3.458, 6.802, 22.864], [5.206, 0.262, 23.23], [1.707, 9.387, 21.754], [3.756, 9.185, 17.838], [-0.042, 8.266, 21.461], [1.711, 5.509, 23.234], [5.21, 4.142, 21.759], [5.981, 6.089, 14.29], [1.872, 8.403, 17.048], [5.28, 9.495, 19.652], [5.208, 9.39, 21.76], [8.712, 4.14, 21.762], [3.446, 5.642, 19.177], [1.765, 2.944, 15.865], [8.588, 4.466, 19.549], [4.866, 4.319, 14.502], [5.103, 1.551, 19.418], [1.706, 2.698, 23.291], [7.05, 1.932, 17.899], [3.459, 3.025, 21.474], [6.547, 4.678, 17.385], [8.205, 6.679, 18.063], [1.789, 5.064, 15.872], [2.3, 0.886, 13.406], [8.707, 0.259, 23.228], [3.459, 8.273, 21.475], [-0.042, 0.292, 21.276], [5.186, 4.361, 19.588], [5.187, 7.018, 18.97], [6.957, 5.552, 21.28], [6.796, 2.985, 10.8], [0.127, 0.216, 19.07], [8.709, 2.701, 23.288], [5.207, 5.511, 23.232], [6.659, 3.639, 13.598], [6.959, 1.556, 22.857], [1.643, 2.912, 18.022], [6.958, 8.273, 21.474], [1.707, 0.257, 23.227], [3.458, 1.552, 22.859], [6.924, 5.652, 19.131], [1.743, 9.508, 19.64], [0.421, 9.687, 17.346], [3.496, 1.25, 15.246], [6.541, 5.056, 11.579], [-0.135, 6.043, 18.953], [7.297, 9.476, 13.508], [4.322, 4.684, 10.509], [8.386, 4.814, 15.252], [1.042, 5.021, 14.098], [9.766, 6.373, 13.922], [3.52, 5.87, 15.197], [7.734, 10.091, 15.578], [3.372, 0.488, 11.512], [4.57, 9.054, 13.068], [2.1, 6.906, 18.488], [8.401, 7.742, 15.318], [8.71, 3.362, 17.201], [1.193, 2.905, 13.122], [1.775, 1.501, 19.467], [5.02, 2.968, 15.906], [2.933, 8.894, 15.446], [0.889, 6.902, 16.107]]}, "notes_on_the_results": {"known_limit": "Where our DFT code holds a lanthanide's 4f shell in the core, it uses pslibrary's PAW files with an added f projector. That projector was set by agreement with VASP, so a repeat in VASP isn't wholly independent. "}, "run_times": ["melt and quench of 2 cells with the learned potential PET-MAD, 64 runs (164 atoms): 2,072 to 5,028 s each on 4 vCPUs (AMD EPYC, Intel Xeon).", "r²SCAN relaxation in our DFT code, 128 runs (164 atoms): 156 to 1,005 s each on 16 vCPUs (AMD EPYC, Intel Xeon).", "HSE06 single point in our DFT code, 4 runs (164 atoms): 430 to 716 s each on 16 vCPUs (AMD EPYC, Intel Xeon)."]}